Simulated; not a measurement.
{"formula": "AgMgCl4", "space_group": "P2_1/c", "property": "electric field gradients and quadrupole couplings", "method": {"name": "r²SCAN+rVV10", "program": "dft", "known_error": "In our tests on 74 crystals, none a known magnet or with a U, 83 quadrupole couplings lay typically 10% from the measured ones, but small ones can be far off, and in four salts with nearly degenerate d orbitals Fe's Mössbauer splittings were mostly 1.6 to 3 times too large."}, "notes": ["The gradients are for atoms at rest. Vzz is the tensor's principal value of largest size. A coupling is the size of eQVzz/h, for the isotope's tabulated quadrupole moment Q (Stone, IAEA, INDC(NDS)-0833, 2021). A site's number counts its element's sites in the structure's order.", "The gradients are those of the magnetic state, whose order, uneven filling of the orbitals or slight distortion can give a site a gradient or an asymmetry that the structure's symmetry forbids. Where it makes a site's atoms differ, the largest is given. An NQR line leaves out the hyperfine field of that order, which would split it.", "The remaining notes are on the crystal's structure and ground state.", "Without a U, the gap in r²SCAN+rVV10 of a compound with moments on an open d shell can be several times too narrow.", "r²SCAN+rVV10 can choose the wrong magnetic order, or give one to a crystal that really has none."], "values": {"sites": {"Ag": {"Vzz_1e21_V_per_m2": -10.4, "asymmetry": 0.25}, "Mg": {"Vzz_1e21_V_per_m2": -0.83, "asymmetry": 0.39, "isotope": "25Mg", "quadrupole_coupling_size_MHz": 3.99, "highest_NQR_line_MHz": 1.16}, "Cl1": {"Vzz_1e21_V_per_m2": 11.3, "asymmetry": 0.34, "Vzz_axis": "towards a neighbouring Ag", "isotope": "35Cl", "quadrupole_coupling_size_MHz": 22.3, "highest_NQR_line_MHz": 11.3}, "Cl2": {"Vzz_1e21_V_per_m2": 8.13, "asymmetry": 0.46, "Vzz_axis": "towards a neighbouring Ag", "isotope": "35Cl", "quadrupole_coupling_size_MHz": 16.1, "highest_NQR_line_MHz": 8.31}}}, "structure": {"cell": {"a": 6.329, "b": 3.728, "c": 13.366, "beta": 119.97}, "sites": [["Ag", "2a", 0, 0, 0], ["Mg", "2d", 0.5, 0, 0.5], ["Cl", "4e", 0.0546, 0.0674, 0.3741], ["Cl", "4e", 0.4569, 0.501, 0.6179]], "relaxed_in": "r²SCAN+rVV10", "starting_structure": "a calculated one from the Alexandria database"}, "ground_state": {"method": "r²SCAN+rVV10", "program": "dft", "energy_above_hull_meV_per_atom": 27, "magnetic_order": "antiferromagnetic"}, "notes_on_the_results": {"notes": ["By Löwdin's projections, Cl1's p orbital along the axis of Vzz holds 1.73 electrons, and the two across it 1.92 each on average; Cl2's p orbital along the axis of Vzz holds 1.77 electrons, and the two across it 1.92 each on average. These counts move charge from anions to cations, so they compare only between sites with like neighbours, and to about 0.03 electron. In our tests an imbalance of under 0.2 electron followed the gradient poorly."]}, "run_times": {"this_property": ["r²SCAN+rVV10 single point with electric field gradients (24 atoms, 84 k-points, spin-polarised): 29 s on 16 vCPUs (Intel Xeon).", "r²SCAN+rVV10 single point (24 atoms, 84 k-points, spin-polarised): 53 s on 16 vCPUs (Intel Xeon).", "Together these used 22 vCPU-minutes."]}}